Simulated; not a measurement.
{"material": "amorphous Si₅₆Ge₂₄Na₁₅B₅ oxide", "family": "silicate glasses and oxynitrides", "design": {"base": "Si", "second": "Na", "second_percent": 15, "third": "B", "third_percent": 5, "fourth": "Ge", "fourth_percent": 24, "nitrogen": 0}, "nominal_atomic_percent": {"B": 1.82, "Ge": 8.73, "Na": 5.45, "O": 63.64, "Si": 20.36}, "method": "One cell of this glass, which learned potentials quenched from the melt and DFT then relaxed. One cell's values scatter about the glass's. Springs kept the hot anions from pairing. So fast a quench leaves more disorder than a real glass has, and the composition may really crystallise or unmix. VASP then calculated the cells in r²SCAN+rVV10 at one k-point, without spin. A cell counts as relaxed if no force is over 0.15 eV/Å. A learned potential proposes how the ions follow a strain or a field, and directions in which it slides are pinned. That can leave one cell's modulus a fifth too high. The moduli are Voigt's averages, an upper bound. Neighbours are counted within 1.32 times the cation's usual distance to its three nearest anions, and their means are over the cations. The mean bond length averages each kind of bond's median. The formation energy is from the elements' crystals and molecules, whose runs had their own cutoff and k-meshes, with no correction. The electrons' responses are plain r²SCAN's. The spectrum is of independent electrons on a finer mesh, with the empty bands raised by HSE06's shift. Tauc's line is fitted where α is 30,000 to 200,000 per cm, and no gap is given where it ends well below the cells' lowest transitions. The index is at 633 nm, from ε∞ in a finite field, with that spectrum's dispersion.", "check_against_measurements": {"summary": "Against measurements on dense films and bulk glasses of oxides and oxynitrides, this method's mean error, and its root-mean-square error in a change, were: density 1% low and 5% (45 cases); Young's modulus 18% low and 21% (29 cases); index 1% high and 3% (34 cases); dielectric constant κ 3% low and 37% (76 cases); Tauc gap 13% low and 23% (31 cases, and 1 with no value). Over amorphous materials of all sorts, they were 1% high and 2% for 50 bond lengths, and 1% high and 13% for 53 coordination numbers. No formation energy or thermal conductivity was compared.", "properties": {"density": {"bar": "met", "least_change_taken_as_resolved": "12%"}, "Young's modulus": {"bar": "missed, with an error in a change of 21% (23% among films), against a bar of 11% and 64% for predicting no change", "least_change_taken_as_resolved": "26%"}, "refractive index": {"bar": "missed, with an error in a change of 4.1% among films, against a bar of 3.5% and 19% for predicting no change", "least_change_taken_as_resolved": "7%"}, "dielectric constant κ": {"bar": "missed, with an error in a change of 37% (45% among films), against a bar of 15% and 90% for predicting no change", "least_change_taken_as_resolved": "57%"}, "Tauc gap": {"bar": "missed, with an error in a change of 23%, against a bar of 9% and 39% for predicting no change", "least_change_taken_as_resolved": "26%"}, "mean bond length": {"bar": "missed, with an error in a change of 2.7% among films, against a bar of 2% and 22% for predicting no change", "least_change_taken_as_resolved": "4%"}, "mean coordination number": {"bar": "missed, with an error in a change of 13% (15% among films), against a bar of 10% and 69% for predicting no change", "least_change_taken_as_resolved": "17%"}}}, "atoms_in_the_cell": {"B": 2, "Ge": 9, "Na": 6, "O": 66, "Si": 21}, "density_g_per_cm3": 2.63, "youngs_modulus_gpa": 59.786, "mean_coordination": 4.342, "mean_bond_length_angstrom": 1.829, "formation_energy_ev_per_atom": -2.529, "static_dielectric_constant": 4.915, "refractive_index": 1.512, "tauc_gap_ev": 5.057, "bulk_modulus_gpa": 38.313, "shear_modulus_gpa": 24.109, "electronic_dielectric_constant": 2.255, "hse06_gap_between_levels_at_gamma_ev": 4.486, "failures": [], "structure_from_the_learned_potential": {"cubic_cell_side_angstrom": 11.608, "positions_angstrom": {"B": [[7.034, 10.525, 5.618], [1.359, 7.474, 10.468]], "Ge": [[7.637, 10.685, 8.314], [3.514, 2.455, 10.608], [9.116, 0.426, 10.845], [6.075, 2.036, 11.37], [4.603, 3.594, 7.789], [2.868, 6.622, 0.249], [6.856, 8.447, 9.658], [7.92, 6.52, 2.472], [1.882, 6.994, 6.757]], "Na": [[5.596, 10.822, 11.448], [8.645, 3.782, 1.57], [4.506, 9.853, 7.971], [6.135, 1.587, 6.068], [1.438, 4.221, 9.259], [7.612, 7.341, 6.581]], "O": [[8.67, 3.001, 6.656], [11.039, 10.3, 6.875], [4.978, 0.98, 3.013], [4.573, 6.78, 0.042], [6.091, 3.022, 4.041], [0.506, 7.981, 9.544], [6.365, 10.566, 6.788], [8.274, 7.35, 4.036], [8.195, 5.329, 8.031], [4.413, 5.349, 8.125], [2.363, 9.985, 3.333], [9.041, 0.595, 2.564], [7.191, 0.87, 10.769], [7.711, 6.894, 10.111], [6.254, 10.248, 9.395], [8.832, 4.43, 10.483], [3.111, 7.676, 7.82], [0.523, 1.762, 0.984], [10.471, 7.824, 7.375], [6.999, 4.836, 5.834], [2.732, 6.043, 5.584], [6.503, 2.485, 1.456], [4.469, 1.131, 11.397], [1.057, 8.346, 6.035], [6.823, 11.502, 4.641], [11.136, 2.039, 3.347], [7.922, 9.506, 5.363], [4.368, 2.985, 6.249], [5.248, 3.362, 10.622], [11.358, 3.128, 10.436], [10.354, 8.714, 4.861], [9.001, 11.096, 9.377], [6.757, 10.934, 2.034], [0.743, 6.069, 7.727], [4.169, 3.456, 2.276], [4.915, 10.089, 3.807], [9.109, 6.113, 1.388], [6.374, 7.317, 2.054], [6.405, 3.345, 8.008], [3.374, 2.974, 8.902], [11.529, 11.072, 2.965], [6.281, 8.699, 11.377], [10.796, 1.305, 7.057], [5.063, 7.138, 6.213], [8.146, 0.552, 7.279], [4.983, 5.459, 4.22], [2.731, 3.687, 0.077], [9.32, 2.326, 8.994], [10.026, 0.196, 4.928], [9.22, 2.138, 11.584], [1.576, 3.572, 2.545], [1.919, 1.529, 10.385], [8.887, 9.605, 2.822], [1.886, 6.17, 10.406], [1.035, 11.537, 5.281], [5.479, 7.771, 8.727], [3.719, 7.795, 3.961], [10.246, 6.156, 9.387], [2.674, 5.706, 1.707], [8.886, 10.735, 0.426], [8.014, 8.881, 8.324], [7.368, 4.983, 3.191], [1.898, 8.121, 11.563], [4.28, 8.857, 1.608], [10.976, 0.497, 10.626], [1.981, 1.019, 3.079]], "Si": [[5.449, 7.882, 0.879], [10.403, 0.583, 3.408], [11.12, 8.814, 6.269], [1.389, 11.241, 3.68], [0.92, 2.112, 2.478], [7.567, 4.09, 7.175], [6.348, 4.593, 4.368], [8.874, 8.829, 4.22], [4.144, 6.599, 4.95], [8.671, 5.758, 9.552], [9.721, 3.076, 10.365], [5.405, 2.508, 2.656], [5.867, 11.297, 3.347], [2.822, 4.074, 1.642], [8.394, 10.852, 1.92], [11.254, 7.022, 8.536], [9.26, 1.714, 7.506], [4.571, 6.883, 7.782], [3.769, 9.172, 3.134], [11.19, 0.08, 6.064], [0.433, 1.651, 10.981]]}}, "structure_relaxed_by_dft": {"cubic_cell_side_angstrom": 11.579, "positions_angstrom": {"B": [[7.003, 10.512, 5.6], [1.393, 7.476, 10.372]], "Ge": [[7.639, 10.653, 8.282], [3.532, 2.474, 10.571], [9.121, 0.41, 10.796], [6.096, 2.053, 11.322], [4.636, 3.646, 7.778], [2.887, 6.602, 0.201], [6.824, 8.448, 9.657], [7.868, 6.486, 2.482], [1.848, 6.939, 6.752]], "Na": [[5.633, 10.822, 11.438], [8.574, 3.759, 1.562], [4.496, 9.919, 7.981], [6.087, 1.606, 6.066], [1.446, 4.181, 9.205], [7.577, 7.304, 6.543]], "O": [[8.702, 3.017, 6.637], [10.981, 10.255, 6.862], [4.939, 0.978, 2.968], [4.604, 6.723, 0.016], [6.081, 2.981, 4.04], [0.5, 7.966, 9.473], [6.349, 10.554, 6.779], [8.243, 7.313, 4.046], [8.169, 5.318, 8.035], [4.449, 5.361, 8.255], [2.333, 9.927, 3.318], [9.006, 0.583, 2.543], [7.205, 0.893, 10.692], [7.643, 6.875, 10.105], [6.273, 10.256, 9.395], [8.786, 4.408, 10.481], [3.054, 7.629, 7.836], [0.564, 1.775, 0.982], [10.406, 7.768, 7.331], [6.997, 4.825, 5.831], [2.721, 5.971, 5.604], [6.522, 2.471, 1.45], [4.483, 1.156, 11.379], [1.037, 8.297, 6.019], [6.773, 11.491, 4.624], [11.116, 2.039, 3.333], [7.89, 9.494, 5.332], [4.409, 3.199, 6.175], [5.267, 3.391, 10.589], [11.334, 3.14, 10.421], [10.324, 8.705, 4.826], [9.026, 11.06, 9.32], [6.728, 10.906, 2.013], [0.694, 6.006, 7.712], [4.199, 3.48, 2.247], [4.884, 10.055, 3.771], [9.011, 6.077, 1.346], [6.325, 7.298, 2.096], [6.425, 3.288, 7.978], [3.42, 2.907, 8.834], [11.48, 11.043, 2.932], [6.269, 8.696, 11.393], [10.791, 1.296, 7.043], [5.043, 7.079, 6.262], [8.138, 0.563, 7.245], [4.977, 5.452, 4.212], [2.745, 3.713, 0.063], [9.31, 2.321, 8.98], [9.982, 0.2, 4.911], [9.216, 2.118, 11.579], [1.617, 3.569, 2.558], [1.928, 1.561, 10.337], [8.837, 9.55, 2.786], [1.9, 6.151, 10.327], [1.007, 11.478, 5.253], [5.395, 7.831, 8.772], [3.701, 7.777, 4.032], [10.191, 6.16, 9.407], [2.682, 5.728, 1.693], [8.856, 10.687, 0.399], [7.977, 8.837, 8.29], [7.34, 4.942, 3.199], [1.959, 8.126, 11.456], [4.218, 8.762, 1.614], [10.974, 0.499, 10.607], [1.981, 0.999, 3.078]], "Si": [[5.427, 7.841, 0.888], [10.367, 0.589, 3.39], [11.073, 8.77, 6.246], [1.37, 11.187, 3.655], [0.942, 2.117, 2.483], [7.577, 4.078, 7.163], [6.317, 4.556, 4.381], [8.838, 8.798, 4.2], [4.129, 6.554, 4.987], [8.622, 5.749, 9.567], [9.695, 3.07, 10.359], [5.405, 2.5, 2.637], [5.828, 11.271, 3.323], [2.839, 4.097, 1.634], [8.364, 10.809, 1.895], [11.191, 6.99, 8.511], [9.258, 1.716, 7.487], [4.537, 6.889, 7.835], [3.737, 9.11, 3.14], [11.146, 0.06, 6.049], [0.448, 1.664, 10.956]]}}, "run_times": ["melt and quench on the learned potential PET-MAD-S 1.6 (with VASP's single points, to correct its pressure), 6 runs (97 to 104 atoms): 7,620 to 10,595 s each on 4 vCPUs (AMD EPYC).", "r²SCAN+rVV10 relaxation in VASP, 6 runs (97 to 104 atoms): 597 to 5,063 s each on 16 vCPUs (AMD EPYC).", "r²SCAN response to a field in VASP, 4 runs (99 to 104 atoms): 1,673 to 2,521 s each on 16 vCPUs (AMD EPYC).", "r²SCAN response to a field in VASP (again, by damped steps, as the Born charges had missed their sum rule), 4 runs (99 to 104 atoms): 2,055 to 2,753 s each on 16 vCPUs (AMD EPYC).", "r²SCAN+rVV10 force constants in VASP, 4 runs (99 to 104 atoms): 987 to 1,375 s each on 16 vCPUs (AMD EPYC).", "r²SCAN+rVV10 elastic constants in VASP, 6 runs (97 to 104 atoms): 1,480 to 3,343 s each on 16 vCPUs (AMD EPYC).", "HSE06 levels in VASP, 4 runs (99 to 104 atoms): 143 to 246 s each on 16 vCPUs (AMD EPYC).", "r²SCAN optical spectrum in VASP, 4 runs (99 to 104 atoms): 625 to 1,127 s each on 16 vCPUs (AMD EPYC, Intel Xeon)."]}